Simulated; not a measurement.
{"formula": "YbOs2Si2", "space_group": "I4/mmm", "property": "surface energy and work function", "of": {"face": "(1 0 1)", "terminations": ["Yb, with Os at 0.95 Å beneath it as cut", "Os, with Si at 0.46 Å beneath it as cut"]}, "method": {"name": "r²SCAN on a slab", "program": "dft", "known_error": "In our r²SCAN tests on four faces of Fe and Ni, work functions were 0.25 to 1.0 eV too low, and Fe's mean surface energy matched measurement; other magnets' are untested."}, "notes": ["The slab was started in the crystal's magnetic order, and no other was tried at the face.", "Its f electrons can settle in other orbitals than the crystal's, which isn't checked directly. In our tests that moved a metal's surface energy by about 0.1 J/m², and made an oxide's far too high.", "The surface stress is rough: in our test on one face of a metal, it went from 0.8 to 1.9 N/m with the mesh and the thickness.", "The moments are sizes, for each element's outermost atoms, however deep those lie. Each is within a sphere whose radius is about 0.4 of its atom's shortest bond, so a change in that bond at the face changes the value by that alone.", "The cut breaks 18.4 Yb–Os (3.18 Å), 18.4 Yb–Si (3.19 Å), 9.2 Os–Os (2.94 Å) and 9.2 Os–Si (2.38 Å) bonds per nm², for the two new faces together.", "The slab's two sides differ, so its energy and stress are their means, and any pair of numbers is in the order of the terminations.", "The slab is bare and stoichiometric. A learned potential (PET-OMat) chose its cut and starting positions, from which r²SCAN relaxed it, with its middle held. A reconstruction may have been missed, and no other thickness was tried.", "The values leave out spin–orbit coupling.", "The remaining notes are on the crystal's structure and ground state.", "r²SCAN binds trivalent Yb too weakly, by about 0.6 eV for each Yb atom beyond its usual error, and divalent YbCl₂ by 0.4, in our tests against measurement. It also puts Yb's filled 4f levels too high, which narrows the gap of a compound of divalent Yb or closes it."], "caution": "The crystal's structure or ground state is in some doubt; see the notes after the results.", "structure": {"cell": {"a": 4.154, "c": 9.635}, "sites": [["Yb", "2a", 0, 0, 0], ["Os", "4d", 0, 0.5, 0.25], ["Si", "4e", 0, 0, 0.3706]], "relaxed_in": "r²SCAN", "starting_structure": "a calculated one from the Materials Project", "slab": {"atoms": 20, "thickness_A": 15.3, "surface_cell": {"a": 4.15, "b": 5.64, "gamma": 111.6}}}, "values": {"mean_surface_energy_J_per_m2": 2.47, "work_function_eV": [3.0, 4.74], "mean_tensile_surface_stress_averaged_over_directions_N_per_m": 1.1, "outer_atoms_move_out_from_slab_middle_A": [{"Yb": -0.21}, {"Os": -0.15}], "moment_within_spheres_of_topmost_atoms_μB": [{"Yb": 0.01}, {"Yb": 0.4}], "their_moment_within_spheres_in_the_crystal_μB": [{"Yb": 0.32}, {"Yb": 0.32}]}, "ground_state": {"method": "r²SCAN", "program": "dft", "energy_above_hull_meV_per_atom": 0, "magnetic_order": "antiferromagnetic", "kind_of_order_is_decided_in_this_method": false}, "notes_on_the_results": {"notes": ["Another cut of this face gives 2.44 J/m².", "The remaining notes are on the crystal's structure and ground state.", "The magnetic order is undecided, since the lowest states are too close to rank with confidence. DFT often gives a metal weak moments that the real one lacks, so this one's may not be real.", "Spin–orbit coupling takes the ground state's density of states at the Fermi level from 1.11 to 1.52 per eV per atom. So large a change may come from a sharp peak, and is then unreliable.", "Spin–orbit coupling takes the ground state's largest spin moment from 0.32 to 0.21 μB."]}, "run_times": {"this_property": ["The learned potential PET-OMat, first guess at the structure, which DFT may not use (10 atoms): 11 s on 4 vCPUs (AMD EPYC).", "The learned potential PET-OMat, screening and relaxations of candidate slabs, 3 runs (at most 96 atoms): from 28 s (1 face) to 2.6 min (12 faces) on 16 vCPUs, summing to 3.5 min.", "r²SCAN relaxation in a fixed cell, 5 runs (spin-polarised, cell with vacuum): from 1.7 min to 3.5 min (both of those: 30 atoms, 45 k-points, 5 steps) on 16 vCPUs (AMD EPYC), summing to 13 min.", "r²SCAN single point, 10 runs (spin-polarised): from 55 s (10 atoms, 1,274 k-points) to 4.1 min (40 atoms, 84 k-points, cell with vacuum) on 16 vCPUs (AMD EPYC), summing to 23 min.", "Together these used 10 vCPU-hours.", "These runs were for 5 cuts of its faces together."]}}